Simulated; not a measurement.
{"formula": "Mn3Sn", "space_group": "Fm-3m", "property": "Bader charges", "method": {"name": "r²SCAN, with Bader's analysis of the density", "program": "our DFT code", "known_error": "In our tests on over 100 crystals, our DFT code's and VASP's mean charges of an element differed by 0.01 e in the median, and by about 0.3 e at most, in perchlorates, where our DFT code's match a calculation with all the electrons."}, "notes": ["A Bader charge is not an oxidation state: in a salt it's usually smaller, and in an alloy it also counts how the atoms share the space.", "Our own script averages the atoms' charges, and gives any maximum of the density on a bond between two like atoms of a non-metal or metalloid to those atoms.", "Electrons between the atoms, as in an electride, count as an atom's unless the density has a maximum there.", "The values leave out spin–orbit coupling.", "The remaining notes are on the crystal's structure and ground state.", "r²SCAN can give a metal moments that are too large, or that the real one lacks, and can choose the wrong order.", "r²SCAN's large moments on Mn made several metals' volumes over 5% too large in our tests."], "values": {"mean_charges_e": {"Mn": 0.24, "Sn": -0.71}, "mean_basin_volumes_Å3": {"Mn": 14.3, "Sn": 22.6}}, "structure": {"cell": {"a": 6.394}, "sites": [["Mn", "4a", 0, 0, 0], ["Mn", "8c", 0.25, 0.25, 0.25], ["Sn", "4b", 0.5, 0.5, 0.5]], "relaxed_in": "r²SCAN", "starting_structure": "a calculated one from the Alexandria database"}, "ground_state": {"method": "r²SCAN", "program": "our DFT code", "energy_above_hull_meV_per_atom": 39, "magnetic_order": "ferrimagnetic"}, "notes_on_the_results": {"notes": ["The remaining notes are on the crystal's structure and ground state.", "The crystal lies 39 meV per atom above another structure of this formula, one built by analogy with a form of Ni₃Sn, in space group Pm-3m.", "Another structure of this formula, a measured one (COD 1522909) in space group P6_3/mmc, lies 22 meV per atom below the crystal."]}, "run_times": {"this_property": ["Our DFT code, r²SCAN single point with Bader charges (4 atoms, 15×15×15 k-mesh, spin-polarised): 39 s on 4 vCPUs (AMD EPYC)."]}}